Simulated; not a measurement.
{"formula": "RbNaReH9", "space_group": "Pnma", "property": "spin–orbit splittings at the band edges", "method": {"name": "r²SCAN with spin–orbit coupling", "program": "dft", "known_error": "In our tests on 11 semiconductors with no atom heavier than tellurium, r²SCAN's split-off energies were typically 5% under the measured ones (in Carrier and Wei, arXiv:cond-mat/0403409), while its gaps are usually too narrow, and its spin splittings have had only one test against measurement (Sakano et al., arXiv:1205.3005)."}, "notes": ["The bands, and so the gap, were made self-consistent with spin–orbit coupling, with no atom moved.", "The crystal has an inversion, which with time reversal keeps every level twofold, so no band's spins are split.", "Coordinates of k are in the reciprocal axes of the conventional cell.", "The remaining notes are on the crystal's structure and ground state.", "The gap in r²SCAN is typically 20 to 30% too narrow, by our tests.", "With spin–orbit coupling a gap in r²SCAN is usually too narrow, so it needn't be nearer the real one than the gap without."], "values": {"r²SCAN_gap_without_the_coupling_eV": 5.87, "r²SCAN_gap_with_the_coupling_eV": 5.67, "valence_top_at": "Γ", "conduction_bottom_at": "near k = (0.33, 0, 0)", "valence_spin_splitting_meV": 0, "valence_spin_splitting_coefficient_α_eV_Å": 0, "conduction_spin_splitting_meV": 0, "conduction_spin_splitting_coefficient_α_eV_Å": 0}, "structure": {"cell": {"a": 9.413, "b": 5.567, "c": 10.081}, "sites": [["Rb", "4c", 0.021, 0.25, 0.1751], ["Na", "4c", 0.1347, 0.25, 0.5764], ["Re", "4c", 0.279, 0.25, 0.8852], ["H", "4c", 0.1029, 0.25, 0.8654], ["H", "4c", 0.3392, 0.25, 0.042], ["H", "4c", 0.3869, 0.25, 0.755], ["H", "8d", 0.0926, 0.5377, 0.4016], ["H", "8d", 0.2008, 0.0271, 0.9739], ["H", "8d", 0.2315, 0.0373, 0.7734]], "relaxed_in": "r²SCAN", "starting_structure": "a guess, made by putting other elements into another crystal's structure, and relaxing or resizing it with learned potentials"}, "ground_state": {"method": "r²SCAN", "program": "dft", "energy_above_hull_meV_per_atom": 0, "magnetic_order": "none"}, "notes_on_the_results": {"notes": ["Without the coupling, neither edge is a threefold level that lies clear of the other bands, so no split-off energy is given."]}, "run_times": {"this_property": ["r²SCAN+SOC single point with band energies (48 atoms, 24 k-points, with a search for the band edges over many further k-points): 49 s on 16 vCPUs (Intel Xeon)."]}}